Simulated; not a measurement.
{"material": "amorphous SiO₂/largely crystalline HfO₂ with an oxide layer of 50% Ca and 50% Na", "family": "dipole layers between amorphous silica and largely crystalline hafnia", "design": {"dopant": "Na", "codopant": "Ca", "share": 50}, "added_cations_1e14_per_cm2": {"Ca": 3.63, "Na": 3.63}, "method": "Learned potentials made this structure. NEP89 quenched the two films, and PET-MAD relaxed them, and then, with every mass set to 25 u, melted the middle of the stack at 5000 K, held it at 3200 K for 4.5 ps, cooled it to 1400 K in 9 ps and then to 100 K, and relaxed it. r²SCAN at 500 eV (PAW, Γ point, dipole correction) then relaxed it for up to 12 steps, towards 0.12 eV/Å. Atoms tagged 0 stayed where the potentials put them, and those tagged 2 moved as one body. The undoped stacks' and crystalline oxides' values were calculated beforehand in the DFT code, with the same PAW files. A threshold shift is the vacuum step of a blank, which is the same stack with a layer of HfO₂, less this stack's.", "check_against_measurements": "This method missed its check: for six elements, differences between mean shifts were 0.32 V off, where 0.25 was allowed and predicting no change gives 0.44. That supports a large change's direction, and not its size. The other quantities are unchecked. No measured shift was compared for Ca. No measured shift was compared for Na.", "limits": "There is no silicon channel, gate metal or fixed charge, and the layer was put at the interface by hand. The potentials have no explicit long-range electrostatics. PET-MAD's energies favour large dipoles more than r²SCAN's do, so it probably exaggerates differences between layers. The slab's free faces can set its gap. The melt's height is fixed by an assumed volume for each oxide, which the added thickness mostly repeats.", "note": "This is one small glass. Its step scatters from glass to glass by 0.6 to 1.2 V, depending on the layer, so only the mean of many is a prediction. A state's shares are as the DFT code divides it among the atoms, and another division would give other shares.", "zero_of_the_shifts": "The blank only adds HfO₂ to HfO₂, which should shift nothing, yet its vacuum step lies 0.26 ± 0.05 V from that of the stack with no layer, for an unknown cause. So the zero of these shifts is unsure by about that much, and those from the blank were mostly more negative than the measured ones.", "threshold_shift_of_all_cells_V": {"mean": -1.185, "standard_error": 0.087, "cells": 128, "mean_from_the_stack_with_no_layer": -0.92}, "r2SCAN": {"vacuum_step_hafnia_less_silica_eV": -0.926, "slab_gap_eV": 4.047, "highest_filled_state_shares": {"O": 0.94, "Si": 0.0, "Hf": 0.05, "Ca": 0.01, "Na": 0.01}, "lowest_empty_state_shares": {"O": 0.39, "Si": 0.0, "Hf": 0.6, "Ca": 0.0, "Na": 0.0}, "threshold_shift_V": -0.734, "largest_force_left_eV_per_angstrom": 0.722, "dopants": {"Ca": {"effective_coordination_number": 4.74, "oxygen_bond_angstrom": 2.371, "share_of_its_oxygens_on_Si": 0.56, "share_of_its_oxygens_on_Hf": 0.61}, "Na": {"effective_coordination_number": 4.26, "oxygen_bond_angstrom": 2.351, "share_of_its_oxygens_on_Si": 0.62, "share_of_its_oxygens_on_Hf": 0.5}}, "Si_O_Si_bridges": 43, "oxygens_on_one_Si": 10, "O_O_bonds": 0}, "structure_from_the_learned_potentials": {"cell_angstrom": [10.5, 10.5, 28.0], "elements": "O O O O O O Si O O O O Si O Si O O O O O O Si Si O O O Si O O Si Si O O Si O O O Si Si O O O Si O Si O Si O O O O O Si Si Si O O Si Si O Si O Si O Si O O O Si O O O Si O Hf Hf O O Hf O Hf Hf O O Hf O O Hf O O O O O Hf Hf Hf O O O O O O Hf O Hf O O O Hf O Hf O Hf Hf Hf O O Hf O O O O O O Hf O O O O O O O O Hf O O O Hf Hf O O Hf Hf O O Ca Na Na O Na O O O Ca O Na Ca Ca O", "tags": "01110010100100101010101110010100001011001011010001100111001001001101110112221122112222222111111122212222122211122111112121111222112112212122211111111111111111", "positions_angstrom": [[5.513, 0.102, 5.35], [9.78, 0.682, 9.728], [0.423, 4.271, 13.357], [6.392, 7.07, 10.091], [1.048, 9.253, 6.114], [4.401, 6.578, 8.238], [4.308, 3.468, 9.48], [0.268, 1.223, 5.309], [5.625, 1.168, 12.294], [9.171, 1.807, 7.295], [7.974, 6.078, 5.181], [4.326, 1.817, 13.058], [6.774, 4.021, 6.159], [9.333, 6.546, 7.922], [9.61, 8.821, 10.987], [2.059, 8.61, 8.427], [10.394, 6.403, 12.061], [5.366, 3.629, 8.241], [9.494, 6.598, 9.555], [2.837, 3.448, 8.8], [5.206, 7.623, 9.203], [8.251, 4.642, 5.959], [5.05, 5.66, 13.15], [6.231, 7.122, 15.74], [7.14, 2.891, 10.807], [6.03, 10.327, 8.364], [4.247, 4.987, 6.196], [4.691, 2.096, 10.193], [10.263, 1.562, 8.447], [2.502, 8.641, 9.953], [8.074, 7.434, 7.368], [4.642, 2.486, 5.942], [9.298, 1.867, 5.675], [9.106, 3.44, 5.237], [0.411, 0.411, 12.133], [2.879, 0.58, 5.849], [6.168, 1.629, 10.814], [1.005, 5.144, 12.171], [4.71, 0.629, 7.823], [7.489, 8.835, 5.254], [2.965, 0.876, 12.84], [4.408, 0.924, 6.233], [1.434, 7.612, 10.58], [1.912, 0.744, 11.601], [7.22, 0.104, 7.31], [4.047, 4.87, 12.239], [5.75, 8.758, 8.127], [9.016, 5.047, 7.349], [2.831, 7.26, 6.293], [1.845, 2.156, 10.839], [2.356, 10.106, 10.574], [1.318, 0.357, 6.229], [1.547, 7.996, 7.02], [1.52, 3.324, 9.785], [2.564, 5.586, 12.469], [1.118, 4.62, 10.632], [7.268, 7.373, 5.934], [4.265, 6.544, 6.616], [6.434, 0.27, 9.872], [5.257, 3.793, 6.628], [1.049, 0.831, 7.766], [7.665, 6.384, 15.662], [5.643, 7.14, 5.974], [7.098, 10.354, 5.699], [4.5, 4.699, 10.587], [4.048, 8.249, 10.18], [0.276, 7.023, 7.302], [9.56, 10.491, 11.224], [8.246, 5.6, 14.411], [0.218, 3.033, 8.907], [8.124, 0.929, 5.037], [10.344, 7.402, 10.767], [9.43, 1.836, 18.382], [0.416, 1.812, 22.532], [0.416, 7.067, 22.531], [5.668, 2.965, 22.954], [3.577, 4.766, 16.969], [3.513, 0.431, 15.73], [9.17, 8.217, 22.955], [9.167, 9.652, 21.427], [0.426, 0.546, 18.883], [9.445, 7.096, 18.86], [2.161, 8.215, 22.957], [7.416, 7.068, 22.536], [7.415, 0.563, 20.946], [3.915, 0.563, 20.944], [2.166, 4.401, 21.434], [5.666, 8.216, 22.963], [9.166, 5.774, 22.904], [5.685, 5.142, 19.161], [3.808, 9.968, 17.537], [2.493, 9.182, 15.591], [5.649, 8.85, 17.229], [2.128, 8.529, 17.502], [7.346, 0.917, 18.791], [0.39, 4.243, 17.053], [7.419, 3.289, 21.139], [3.916, 5.814, 20.949], [0.419, 5.806, 20.951], [0.972, 6.893, 16.893], [0.418, 3.28, 21.142], [3.915, 7.065, 22.535], [5.663, 0.525, 22.901], [2.165, 9.65, 21.426], [5.381, 9.915, 15.565], [0.416, 8.53, 21.132], [2.169, 5.773, 22.905], [5.668, 4.406, 21.43], [1.915, 1.836, 15.779], [4.032, 0.919, 18.927], [7.533, 10.073, 17.163], [5.666, 9.653, 21.431], [9.17, 4.403, 21.433], [7.605, 5.935, 18.893], [2.133, 7.074, 19.08], [9.153, 4.586, 19.219], [2.272, 3.158, 17.218], [4.016, 1.977, 17.181], [2.164, 2.962, 22.962], [1.995, 1.859, 18.756], [3.916, 3.288, 21.145], [5.678, 1.965, 19.299], [2.185, 4.524, 19.2], [3.746, 5.863, 18.737], [8.837, 7.503, 15.992], [9.165, 0.522, 22.899], [3.917, 8.536, 21.146], [0.415, 0.556, 20.947], [7.199, 2.254, 17.234], [9.078, 9.955, 19.351], [7.415, 5.815, 20.951], [7.764, 5.19, 16.924], [8.988, 8.653, 17.662], [9.166, 2.964, 22.959], [5.664, 5.774, 22.904], [0.301, 9.628, 17.41], [7.416, 1.819, 22.528], [0.527, 5.802, 18.626], [7.415, 8.537, 21.145], [2.165, 0.52, 22.898], [3.915, 1.815, 22.53], [8.93, 3.276, 17.021], [2.09, 9.811, 19.322], [4.114, 7.426, 17.43], [4.262, 6.374, 15.201], [5.535, 3.558, 17.502], [8.528, 3.716, 13.322], [3.877, 3.302, 12.643], [0.406, 2.038, 14.191], [8.239, 0.323, 11.992], [7.096, 7.726, 18.216], [5.72, 9.931, 19.149], [7.0, 1.02, 15.299], [8.947, 2.533, 15.248], [6.916, 8.981, 11.56], [6.996, 4.973, 10.132], [10.435, 5.941, 15.067], [4.722, 1.734, 14.593]]}, "structure_after_r2SCAN": {"cell_angstrom": [10.5, 10.5, 28.0], "elements": "O O O O O O Si O O O O Si O Si O O O O O O Si Si O O O Si O O Si Si O O Si O O O Si Si O O O Si O Si O Si O O O O O Si Si Si O O Si Si O Si O Si O Si O O O Si O O O Si O Hf Hf O O Hf O Hf Hf O O Hf O O Hf O O O O O Hf Hf Hf O O O O O O Hf O Hf O O O Hf O Hf O Hf Hf Hf O O Hf O O O O O O Hf O O O O O O O O Hf O O O Hf Hf O O Hf Hf O O Ca Na Na O Na O O O Ca O Na Ca Ca O", "tags": "01110010100100101010101110010100001011001011010001100111001001001101110112221122112222222111111122212222122211122111112121111222112112212122211111111111111111", "positions_angstrom": [[5.513, 0.102, 5.35], [9.756, 0.642, 9.7], [0.074, 3.945, 12.944], [6.357, 7.1, 10.202], [1.048, 9.253, 6.114], [4.401, 6.578, 8.238], [4.318, 3.455, 9.436], [0.268, 1.223, 5.309], [5.667, 1.074, 12.25], [9.171, 1.807, 7.295], [7.974, 6.078, 5.181], [4.363, 1.663, 13.034], [6.774, 4.021, 6.159], [9.333, 6.546, 7.922], [9.508, 8.809, 11.029], [2.059, 8.61, 8.427], [10.378, 6.378, 12.022], [5.366, 3.629, 8.241], [9.583, 6.698, 9.535], [2.837, 3.448, 8.8], [5.22, 7.604, 9.218], [8.251, 4.642, 5.959], [4.942, 5.69, 12.801], [5.837, 6.576, 15.336], [7.042, 2.995, 10.955], [6.03, 10.327, 8.364], [4.247, 4.987, 6.196], [4.66, 2.087, 10.192], [10.263, 1.562, 8.447], [2.527, 8.711, 9.928], [8.074, 7.434, 7.368], [4.642, 2.486, 5.942], [9.298, 1.867, 5.675], [9.106, 3.44, 5.237], [0.525, 0.286, 11.993], [2.879, 0.58, 5.849], [6.143, 1.681, 10.793], [0.853, 5.031, 12.069], [4.71, 0.629, 7.823], [7.489, 8.835, 5.254], [3.016, 0.76, 12.706], [4.408, 0.924, 6.233], [1.434, 7.825, 10.718], [1.979, 0.76, 11.458], [7.22, 0.104, 7.31], [3.87, 4.716, 12.17], [5.75, 8.758, 8.127], [9.016, 5.047, 7.349], [2.831, 7.26, 6.293], [1.831, 2.249, 10.886], [2.469, 10.254, 10.337], [1.318, 0.357, 6.229], [1.547, 7.996, 7.02], [1.534, 3.368, 9.757], [2.392, 5.319, 12.688], [1.209, 4.742, 10.506], [7.268, 7.373, 5.934], [4.265, 6.544, 6.616], [6.493, 0.348, 9.838], [5.257, 3.793, 6.628], [1.049, 0.831, 7.766], [7.213, 5.75, 15.116], [5.643, 7.14, 5.974], [7.098, 10.354, 5.699], [4.282, 4.642, 10.581], [4.038, 8.247, 10.169], [0.276, 7.023, 7.302], [9.606, 10.469, 11.203], [7.587, 5.057, 13.71], [0.207, 3.015, 8.953], [8.124, 0.929, 5.037], [10.362, 7.442, 10.776], [9.106, 1.083, 17.983], [0.104, 0.984, 22.042], [0.105, 6.239, 22.041], [5.358, 2.137, 22.464], [3.178, 4.098, 16.508], [3.299, -0.157, 15.342], [8.859, 7.389, 22.465], [8.856, 8.824, 20.937], [0.123, -0.201, 18.418], [9.112, 6.337, 18.388], [1.85, 7.386, 22.467], [7.104, 6.24, 22.046], [7.104, -0.265, 20.456], [3.604, -0.265, 20.454], [1.855, 3.573, 20.944], [5.355, 7.388, 22.473], [8.855, 4.946, 22.414], [5.375, 4.398, 18.592], [3.514, 9.344, 17.094], [2.324, 8.517, 15.127], [5.387, 8.173, 16.755], [1.828, 7.841, 17.093], [7.095, 0.154, 18.33], [0.077, 3.57, 16.666], [7.108, 2.461, 20.649], [3.605, 4.986, 20.459], [0.108, 4.978, 20.461], [0.559, 6.282, 16.469], [0.106, 2.452, 20.652], [3.604, 6.237, 22.045], [5.352, -0.303, 22.411], [1.854, 8.822, 20.936], [5.111, 9.296, 15.072], [0.105, 7.702, 20.642], [1.858, 4.944, 22.415], [5.356, 3.577, 20.94], [1.68, 1.18, 15.344], [3.806, 0.271, 18.508], [7.287, 9.338, 16.656], [5.354, 8.825, 20.941], [8.859, 3.575, 20.943], [7.253, 5.213, 18.386], [1.833, 6.326, 18.594], [8.784, 3.82, 18.694], [1.961, 2.478, 16.851], [3.721, 1.392, 16.85], [1.853, 2.134, 22.472], [1.68, 1.087, 18.334], [3.605, 2.46, 20.655], [5.467, 1.199, 18.927], [1.887, 3.767, 18.746], [3.461, 5.124, 18.219], [8.464, 6.788, 15.432], [8.854, -0.306, 22.409], [3.606, 7.708, 20.656], [0.104, -0.272, 20.457], [6.887, 1.544, 16.804], [8.786, 9.152, 18.853], [7.104, 4.987, 20.461], [7.461, 4.54, 16.343], [8.738, 7.892, 17.153], [8.855, 2.136, 22.469], [5.353, 4.946, 22.414], [-0.005, 8.96, 16.874], [7.105, 0.991, 22.038], [0.229, 5.091, 18.2], [7.104, 7.708, 20.654], [1.854, -0.308, 22.408], [3.604, 0.987, 22.04], [8.59, 2.614, 16.724], [1.721, 8.984, 18.834], [3.786, 6.794, 16.995], [3.702, 6.448, 14.62], [5.224, 2.977, 16.479], [8.351, 2.929, 12.778], [3.992, 3.203, 12.744], [0.123, 1.607, 13.88], [8.385, 0.41, 12.083], [6.8, 7.022, 17.751], [5.437, 9.188, 18.654], [6.874, 0.398, 14.835], [8.694, 2.099, 14.878], [7.078, 8.995, 11.394], [6.71, 5.227, 11.508], [9.977, 5.127, 14.847], [4.695, 1.377, 14.553]]}, "run_times": ["melt and quench of 2 cells with the learned potential PET-MAD, 64 runs (158 atoms): 2,185 to 5,118 s each on 4 vCPUs (AMD EPYC, Intel Xeon).", "r²SCAN relaxation, 128 runs (158 atoms): 114 to 1,376 s each on 16 vCPUs (AMD EPYC, Intel Xeon).", "HSE06 single point, 4 runs (158 atoms): 381 to 628 s each on 16 vCPUs (AMD EPYC)."]}